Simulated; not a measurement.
{"material": "amorphous SiO₂/largely crystalline HfO₂ with an oxide layer of 75% Sc and 25% Mg", "family": "dipole layers between amorphous silica and largely crystalline hafnia", "design": {"dopant": "Mg", "codopant": "Sc", "share": 75}, "added_cations_1e14_per_cm2": {"Mg": 1.81, "Sc": 5.44}, "method": "Learned potentials made this structure. NEP89 quenched the two films, and PET-MAD relaxed them, and then, with every mass set to 25 u, melted the middle of the stack at 5000 K, held it at 3200 K for 4.5 ps, cooled it to 1400 K in 9 ps and then to 100 K, and relaxed it. r²SCAN at 500 eV (PAW, Γ point, dipole correction) then relaxed it for up to 12 steps, towards 0.12 eV/Å. Atoms tagged 0 stayed where the potentials put them, and those tagged 2 moved as one body. The undoped stacks' and crystalline oxides' values were calculated beforehand in the DFT code, with the same PAW files. A threshold shift is the vacuum step of a blank, which is the same stack with a layer of HfO₂, less this stack's.", "check_against_measurements": "This method missed its check: for six elements, differences between mean shifts were 0.32 V off, where 0.25 was allowed and predicting no change gives 0.44. That supports a large change's direction, and not its size. The other quantities are unchecked. Measured with Sc alone, in other stacks: −0.05 V for a whole film of its oxide, with fixed charge taken out (Adachi et al., ECS Transactions 11(4), 157, 2007).", "limits": "There is no silicon channel, gate metal or fixed charge, and the layer was put at the interface by hand. The potentials have no explicit long-range electrostatics. PET-MAD's energies favour large dipoles more than r²SCAN's do, so it probably exaggerates differences between layers. The slab's free faces can set its gap. The melt's height is fixed by an assumed volume for each oxide, which the added thickness mostly repeats.", "note": "This is one small glass. Its step scatters from glass to glass by 0.6 to 1.2 V, depending on the layer, so only the mean of many is a prediction. A state's shares are as the DFT code divides it among the atoms, and another division would give other shares.", "zero_of_the_shifts": "The blank only adds HfO₂ to HfO₂, which should shift nothing, yet its vacuum step lies 0.26 ± 0.05 V from that of the stack with no layer, for an unknown cause. So the zero of these shifts is unsure by about that much, and those from the blank were mostly more negative than the measured ones. This layer's mean shift is negative from the blank and positive from the stack with no layer, so the calculation doesn't show which way it moves a threshold.", "threshold_shift_of_all_cells_V": {"mean": -0.183, "standard_error": 0.07, "cells": 128, "mean_from_the_stack_with_no_layer": 0.082}, "r2SCAN": {"vacuum_step_hafnia_less_silica_eV": -2.85, "slab_gap_eV": 3.561, "highest_filled_state_shares": {"Si": 0.03, "O": 0.95, "Hf": 0.0, "Sc": 0.02, "Mg": 0.0}, "lowest_empty_state_shares": {"Si": 0.0, "O": 0.39, "Hf": 0.61, "Sc": 0.0, "Mg": 0.0}, "threshold_shift_V": 1.323, "largest_force_left_eV_per_angstrom": 0.054, "dopants": {"Mg": {"effective_coordination_number": 4.28, "oxygen_bond_angstrom": 2.061, "share_of_its_oxygens_on_Si": 0.43, "share_of_its_oxygens_on_Hf": 0.86}, "Sc": {"effective_coordination_number": 5.03, "oxygen_bond_angstrom": 2.08, "share_of_its_oxygens_on_Si": 0.35, "share_of_its_oxygens_on_Hf": 0.77}}, "Si_O_Si_bridges": 40, "oxygens_on_one_Si": 16, "O_O_bonds": 0}, "structure_from_the_learned_potentials": {"cell_angstrom": [10.5, 10.5, 29.0], "elements": "Si Si O O Si O Si O Si Si O O O O O O Si O O Si O O Si O O O O O Si O O O O Si O O Si Si O O Si O Si Si O O Si Si O O O O O O Si O O O O O O O Si O O Si O Si Si O O Si O O O Hf Hf O Hf Hf O Hf Hf O O O O O O Hf O O O O O O O O O Hf Hf O O O Hf Hf O O O Hf O O O O Hf O Hf O O Hf Hf O Hf Hf Hf Hf O O O O O Hf O Hf O O O O O Hf O O O Hf O Sc O Sc Sc O O Mg Mg O Sc Sc Sc O O O O O O", "tags": "1010111100011110001000011011000000011001111000111010100111000110000100011122122211121221221112212221211211121222212111221211212111222211212111221111111111111111111", "positions_angstrom": [[9.503, 6.181, 13.397], [3.743, 7.962, 6.315], [8.764, 5.032, 12.548], [6.683, 7.696, 8.21], [7.547, 7.443, 15.535], [1.252, 7.774, 9.675], [6.328, 8.356, 11.416], [2.732, 5.635, 9.389], [7.82, 4.75, 7.368], [2.595, 2.684, 7.644], [5.491, 1.182, 6.481], [8.463, 2.221, 13.601], [3.274, 2.832, 12.379], [5.987, 2.793, 12.214], [5.939, 9.637, 10.487], [7.615, 5.301, 8.887], [2.109, 6.927, 8.625], [10.08, 1.79, 8.481], [6.322, 6.94, 10.595], [6.416, 6.373, 9.095], [4.412, 10.348, 8.443], [3.906, 3.559, 7.964], [4.159, 0.345, 6.907], [7.737, 8.596, 12.16], [5.27, 8.047, 12.623], [9.396, 4.462, 7.205], [1.432, 1.766, 13.983], [4.438, 1.273, 10.716], [6.806, 7.455, 6.598], [1.114, 6.364, 7.493], [6.284, 1.548, 8.978], [2.072, 2.208, 9.081], [2.573, 7.153, 5.463], [4.028, 4.717, 9.085], [5.128, 5.672, 8.432], [0.33, 1.539, 11.025], [0.095, 8.864, 9.349], [6.64, 1.864, 7.412], [7.368, 5.939, 6.343], [2.914, 3.892, 14.737], [8.61, 1.818, 15.196], [5.696, 5.424, 13.225], [9.362, 8.696, 12.069], [9.496, 8.738, 6.67], [3.752, 9.564, 6.015], [1.523, 3.654, 6.971], [4.587, 2.723, 11.437], [0.754, 1.321, 9.508], [4.523, 4.009, 10.436], [0.493, 5.216, 5.275], [8.431, 7.058, 14.264], [6.892, 3.44, 7.135], [9.59, 0.513, 15.132], [9.544, 8.254, 8.231], [1.056, 6.641, 5.9], [10.129, 7.274, 12.392], [9.574, 9.076, 10.533], [0.936, 10.232, 9.109], [3.296, 7.754, 7.879], [2.926, 1.389, 6.754], [8.011, 1.134, 7.015], [10.026, 9.836, 12.93], [2.947, 2.474, 13.916], [10.473, 7.84, 5.718], [5.292, 7.533, 5.983], [9.605, 1.288, 6.987], [10.063, 10.273, 6.605], [5.31, 0.413, 9.676], [0.107, 3.94, 6.267], [7.954, 8.522, 6.128], [10.096, 2.412, 5.878], [5.145, 6.84, 13.706], [2.967, 7.87, 18.363], [7.883, 8.206, 18.918], [1.877, 4.073, 21.908], [8.597, 0.572, 23.29], [7.19, 4.024, 13.203], [4.595, 7.578, 21.714], [3.35, 0.574, 23.299], [6.011, 2.324, 22.189], [5.445, 9.318, 19.878], [3.882, 7.798, 16.338], [1.948, 2.036, 18.651], [9.848, 4.076, 21.704], [0.163, 4.638, 17.797], [9.846, 0.575, 21.707], [4.646, 2.328, 23.666], [2.754, 5.948, 16.57], [4.596, 0.578, 21.712], [0.764, 5.824, 22.189], [3.634, 6.969, 14.364], [5.471, 7.28, 17.828], [0.476, 2.375, 20.005], [9.845, 7.576, 21.704], [1.876, 7.576, 21.909], [4.031, 1.468, 14.574], [9.894, 2.327, 23.664], [7.454, 9.325, 23.713], [7.454, 5.82, 23.718], [6.727, 9.412, 17.759], [6.011, 9.324, 22.191], [5.357, 4.084, 17.857], [8.508, 2.438, 19.671], [2.203, 2.325, 23.725], [9.572, 7.507, 19.587], [9.578, 0.731, 19.553], [2.838, 0.153, 18.83], [2.204, 9.325, 23.724], [0.168, 9.366, 19.95], [3.348, 7.574, 23.301], [7.126, 0.574, 21.898], [4.596, 4.082, 21.714], [1.876, 0.574, 21.911], [2.53, 1.946, 16.721], [0.763, 2.324, 22.193], [5.81, 2.381, 20.024], [9.248, 4.746, 16.188], [5.742, 5.775, 20.041], [9.895, 9.321, 23.664], [8.6, 7.571, 23.29], [9.552, 4.16, 19.506], [7.453, 2.322, 23.713], [4.592, 0.712, 19.657], [4.517, 7.408, 19.616], [0.762, 9.324, 22.192], [1.752, 5.918, 18.383], [7.126, 4.074, 21.899], [5.102, 9.358, 16.382], [0.049, 5.586, 14.553], [2.661, 3.962, 18.337], [7.123, 7.572, 21.906], [3.348, 4.074, 23.3], [9.895, 5.822, 23.661], [8.599, 4.072, 23.289], [0.487, 5.812, 20.086], [0.384, 0.701, 17.926], [4.646, 5.825, 23.676], [5.412, 0.869, 17.837], [2.203, 5.825, 23.72], [4.337, 4.066, 19.622], [9.839, 2.819, 15.86], [8.429, 5.784, 19.712], [4.648, 9.327, 23.67], [6.009, 5.822, 22.197], [7.948, 0.333, 18.491], [7.017, 2.299, 18.097], [5.958, 7.183, 15.132], [0.715, 1.29, 15.838], [1.471, 9.274, 18.079], [0.374, 7.503, 18.022], [8.138, 4.08, 17.84], [2.108, 5.648, 14.67], [3.618, 3.958, 16.565], [8.054, 6.412, 16.709], [3.97, 0.482, 16.24], [10.237, 1.219, 12.843], [6.912, 5.71, 18.29], [3.325, 2.304, 20.063], [7.356, 1.775, 16.168], [7.715, 8.907, 16.136], [2.48, 9.385, 16.259], [7.694, 4.305, 15.078], [3.229, 5.837, 19.837]]}, "structure_after_r2SCAN": {"cell_angstrom": [10.5, 10.5, 29.0], "elements": "Si Si O O Si O Si O Si Si O O O O O O Si O O Si O O Si O O O O O Si O O O O Si O O Si Si O O Si O Si Si O O Si Si O O O O O O Si O O O O O O O Si O O Si O Si Si O O Si O O O Hf Hf O Hf Hf O Hf Hf O O O O O O Hf O O O O O O O O O Hf Hf O O O Hf Hf O O O Hf O O O O Hf O Hf O O Hf Hf O Hf Hf Hf Hf O O O O O Hf O Hf O O O O O Hf O O O Hf O Sc O Sc Sc O O Mg Mg O Sc Sc Sc O O O O O O", "tags": "1010111100011110001000011011000000011001111000111010100111000110000100011122122211121221221112212221211211121222212111221211212111222211212111221111111111111111111", "positions_angstrom": [[9.298, 6.438, 13.611], [3.743, 7.962, 6.315], [8.548, 5.307, 12.745], [6.683, 7.696, 8.21], [7.32, 7.697, 15.708], [1.258, 7.781, 9.677], [6.226, 8.373, 11.422], [2.729, 5.634, 9.384], [7.82, 4.75, 7.368], [2.595, 2.684, 7.644], [5.491, 1.182, 6.481], [8.325, 2.468, 13.748], [3.2, 2.914, 12.453], [5.881, 2.938, 12.349], [5.867, 9.67, 10.51], [7.615, 5.301, 8.887], [2.109, 6.927, 8.625], [10.08, 1.79, 8.481], [6.252, 6.956, 10.598], [6.416, 6.373, 9.095], [4.412, 10.348, 8.443], [3.906, 3.559, 7.964], [4.159, 0.345, 6.907], [7.631, 8.622, 12.169], [5.155, 8.121, 12.644], [9.396, 4.462, 7.205], [1.258, 2.014, 14.06], [4.44, 1.344, 10.757], [6.806, 7.455, 6.598], [1.114, 6.364, 7.493], [6.284, 1.548, 8.978], [2.072, 2.208, 9.081], [2.573, 7.153, 5.463], [4.028, 4.717, 9.085], [5.128, 5.672, 8.432], [0.286, 1.689, 11.041], [0.078, 8.853, 9.379], [6.64, 1.864, 7.412], [7.368, 5.939, 6.343], [2.704, 4.144, 14.791], [8.453, 2.014, 15.33], [5.483, 5.582, 13.453], [9.237, 8.844, 12.121], [9.496, 8.738, 6.67], [3.752, 9.564, 6.015], [1.523, 3.654, 6.971], [4.523, 2.79, 11.505], [0.734, 1.362, 9.537], [4.486, 4.035, 10.463], [0.493, 5.216, 5.275], [8.224, 7.33, 14.452], [6.892, 3.44, 7.135], [9.442, 0.717, 15.247], [9.544, 8.254, 8.231], [1.056, 6.641, 5.9], [10.044, 7.516, 12.682], [9.554, 8.992, 10.574], [0.889, 10.254, 9.224], [3.296, 7.754, 7.879], [2.926, 1.389, 6.754], [8.011, 1.134, 7.015], [9.729, 10.134, 12.89], [2.782, 2.707, 13.996], [10.473, 7.84, 5.718], [5.292, 7.533, 5.983], [9.605, 1.288, 6.987], [10.063, 10.273, 6.605], [5.272, 0.457, 9.69], [0.107, 3.94, 6.267], [7.954, 8.522, 6.128], [10.096, 2.412, 5.878], [4.957, 7.039, 13.836], [2.703, 8.17, 18.497], [7.602, 8.488, 19.087], [1.551, 4.392, 22.08], [8.27, 0.891, 23.462], [7.006, 4.22, 13.364], [4.269, 7.896, 21.886], [3.024, 0.893, 23.471], [5.685, 2.642, 22.361], [5.16, 9.622, 20.052], [3.646, 8.07, 16.464], [1.672, 2.343, 18.801], [9.521, 4.395, 21.876], [-0.111, 4.928, 17.975], [9.52, 0.894, 21.88], [4.32, 2.646, 23.838], [2.473, 6.231, 16.7], [4.27, 0.896, 21.884], [0.437, 6.143, 22.362], [3.438, 7.224, 14.488], [5.192, 7.542, 17.976], [0.209, 2.679, 20.178], [9.518, 7.894, 21.877], [1.55, 7.895, 22.082], [3.83, 1.732, 14.758], [9.568, 2.645, 23.836], [7.128, 9.644, 23.886], [7.127, 6.139, 23.891], [6.481, 9.701, 17.92], [5.684, 9.643, 22.364], [5.076, 4.413, 18.024], [8.245, 2.718, 19.842], [1.877, 2.643, 23.897], [9.294, 7.8, 19.751], [9.334, 1.022, 19.715], [2.593, 0.458, 18.962], [1.878, 9.644, 23.896], [-0.112, 9.669, 20.136], [3.022, 7.893, 23.473], [6.799, 0.893, 22.07], [4.27, 4.4, 21.886], [1.55, 0.893, 22.083], [2.301, 2.262, 16.876], [0.437, 2.642, 22.365], [5.534, 2.692, 20.198], [8.998, 4.947, 16.344], [5.457, 6.088, 20.218], [9.569, 9.639, 23.836], [8.273, 7.889, 23.463], [9.269, 4.454, 19.67], [7.126, 2.64, 23.885], [4.327, 1.026, 19.82], [4.244, 7.715, 19.763], [0.436, 9.642, 22.365], [1.476, 6.222, 18.534], [6.8, 4.393, 22.071], [4.847, 9.633, 16.569], [-0.193, 5.811, 14.78], [2.376, 4.269, 18.499], [6.796, 7.891, 22.078], [3.022, 4.393, 23.472], [9.568, 6.14, 23.833], [8.273, 4.39, 23.461], [0.206, 6.121, 20.255], [0.138, 0.991, 18.08], [4.319, 6.144, 23.848], [5.168, 1.177, 18.006], [1.876, 6.144, 23.892], [4.055, 4.379, 19.777], [9.651, 3.034, 16.023], [8.15, 6.078, 19.864], [4.321, 9.645, 23.842], [5.682, 6.14, 22.369], [7.691, 0.606, 18.701], [6.801, 2.553, 18.251], [5.736, 7.473, 15.264], [0.555, 1.5, 15.924], [1.216, 9.571, 18.206], [0.104, 7.812, 18.196], [7.869, 4.338, 18.019], [1.882, 5.907, 14.776], [3.301, 4.223, 16.692], [7.794, 6.643, 16.869], [3.745, 0.776, 16.43], [10.088, 1.486, 12.842], [6.627, 5.974, 18.443], [3.052, 2.607, 20.203], [7.22, 1.944, 16.341], [7.478, 9.156, 16.33], [2.227, 9.698, 16.399], [7.454, 4.493, 15.251], [2.949, 6.152, 19.982]]}, "run_times": ["melt and quench of 2 cells with the learned potential PET-MAD, 64 runs (163 atoms): 2,967 to 6,470 s each on 4 vCPUs (AMD EPYC, Intel Xeon).", "r²SCAN relaxation, 128 runs (163 atoms): 99 to 826 s each on 16 vCPUs (AMD EPYC, Intel Xeon).", "HSE06 single point, 4 runs (163 atoms): 669 to 952 s each on 16 vCPUs (Intel Xeon)."]}